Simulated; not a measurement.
{"formula": "TlPbBr3", "space_group": "R3c", "property": "refractive index and optical absorption", "method": {"name": "r²SCAN+rVV10 by independent particles, moved to HSE06's gap, without excitons, local fields, phonons or spin–orbit coupling", "program": "dft", "known_error": "In our tests on 54 crystals with direct gaps over 1.2 eV, it missed the refractive index measured below the gap by 3% on average, while Abbe numbers were about a quarter too high, and absorption near the edge was often only half the measured."}, "notes": ["The onsets share the error of HSE06's gap. In our tests on 56 compounds of Tl, Pb or Bi, HSE06 without spin–orbit coupling missed the measured gap by 0.5 eV on average, and was usually too wide.", "If this is a halide perovskite, its gap with the coupling is far too narrow: in our tests by 0.5 eV with germanium, and in static cubic cells by 1.1 to 2.1 with tin and 1.5 with lead.", "Coordinates of k are in the reciprocal axes of the conventional cell.", "The remaining notes are on the crystal's structure and ground state.", "Without spin–orbit coupling, the gap in r²SCAN+rVV10 of a halide of Tl or Pb is typically about 10% too narrow.", "With spin–orbit coupling a gap in r²SCAN+rVV10 is usually too narrow, so it needn't be nearer the real one than the gap without."], "caution": "Some of these results are doubtful; see the notes after them.", "structure": {"cell": {"a": 8.171, "c": 19.296}, "sites": [["Tl", "6a", 0, 0, 0], ["Pb", "6a", 0, 0, 0.2229], ["Br", "18b", 0.0734, 0.361, 0.2933]], "relaxed_in": "r²SCAN+rVV10", "starting_structure": "a calculated one from the Alexandria database"}, "values": {"refractive_index_at_long_wavelengths": 2.16, "electronic_permittivity": 4.68, "refractive_index_at_589_nm": 2.29, "refractive_index_at_589_nm_by_polarisation": {"across c": 2.31, "along c": 2.24}, "birefringence_at_long_wavelengths": 0.065, "birefringence_at_589_nm": 0.076, "abbe_number": 12, "onset_of_direct_absorption_at_1_per_μm_eV": 3.38, "onset_above_band_gap_eV": 0.04, "onset_of_direct_absorption_at_10_per_μm_eV": 3.71, "direct_absorption_at_589_nm_per_μm": 0, "efficiency_of_an_ideal_solar_cell_0.5_μm_thick_by_direct_absorption_percent": 1.7}, "ground_state": {"method": "r²SCAN+rVV10", "program": "dft", "energy_above_hull_meV_per_atom": 60, "magnetic_order": "none"}, "notes_on_the_results": {"notes": ["Every transition is moved up by 0.34 eV, which makes the least direct gap 3.38 eV, as in HSE06. The band gap in HSE06 is 3.34 eV, and without phonons nothing is absorbed between the two.", "The transition across r²SCAN+rVV10's least direct gap, at a point near k = (0.04, 0.01, 0.03), is allowed: its Kane energy 2|p|²/m is 2.27 eV, as a mean over polarisations (2.9 across c and 1.0 along c). Another strong transition lies only 0.03 eV higher, and isn't counted.", "The polarisations' onsets lie close together: their spread, from where one reaches 1 per μm to where all do, is 0.01 eV.", "Up to 10 eV, the mean ε₂, smoothed by 0.1 eV, has peaks of 5.0 at 4.3 eV, 8.0 at 5.1 eV and 7.6 at 6.0 eV.", "Spin–orbit coupling, which is left out, narrows the least direct gap by 1.16 eV, and may move the onsets by as much. The Abbe number would be lower, with the edge so near to blue light. A solar cell's efficiency could be far from this one.", "The remaining notes are on the crystal's structure and ground state.", "Another structure of this formula, one built by analogy in space group Cmcm, lies 43 meV per atom below the crystal."]}, "run_times": {"this_property": ["HSE06 single point with band energies (10 atoms, 3×3×3 k-mesh, bands at 5 k-points): 34 s on 16 vCPUs (Intel Xeon).", "r²SCAN+rVV10 single point with independent-particle optics (10 atoms, 4×4×4 k-mesh, 111 bands, k·p interpolation between the k-points): 27 s on 4 vCPUs (AMD EPYC).", "r²SCAN+rVV10 single point with independent-particle optics (10 atoms, 4×4×4 k-mesh, 1 k-point for the optics, 26 empty bands): 50 s on 4 vCPUs (Intel Xeon).", "Together these used 14 vCPU-minutes."]}}